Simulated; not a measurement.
{"formula": "La2RuPt3Si4", "space_group": "P-4m2", "property": "plasma frequency and Fermi velocity", "method": {"name": "r²SCAN", "program": "The DFT code and BoltzTraP2 26.3.1", "known_error": "In our tests on 28 metals, its plasma frequencies missed the measured ones by 13% in the median and were mostly too high, most of all in the magnets Fe and FeSn, at 1.7 and 2.6 times the measured."}, "notes": ["BoltzTraP2 interpolated the bands from 288 irreducible k-points. The sums over the Fermi surface are at 300 K, without spin–orbit coupling. The plasma frequency is Drude's, unscreened. All electrons are taken to have one mean free path λ, which isn't calculated. Correlations that make electrons heavier are left out."], "values": {"plasma_frequency_eV": 3.69, "rms_fermi_velocity_1e5_m_per_s": 5.41, "resistivity_times_mean_free_path_1e-16_ohm_m2": 19.9, "lowest_plasma_frequency_eV": 1.58, "highest_plasma_frequency_eV": 4.38, "resistivity_times_mean_free_path_along_best_axis_1e-16_ohm_m2": 14.1, "resistivity_times_mean_free_path_along_worst_axis_1e-16_ohm_m2": 116}, "structure": {"cell": {"a": 4.231, "c": 10.046}, "sites": [["La", "2g", 0, 0.5, 0.256], ["Ru", "1a", 0, 0, 0], ["Pt", "1b", 0.5, 0.5, 0], ["Pt", "2g", 0, 0.5, 0.6227], ["Si", "1c", 0.5, 0.5, 0.5], ["Si", "1d", 0, 0, 0.5], ["Si", "2g", 0, 0.5, 0.874]], "relaxed_in": "r²SCAN", "starting_structure": "a calculated one from the Alexandria database"}, "ground_state": {"method": "r²SCAN", "program": "dft", "energy_above_hull_meV_per_atom": 0, "magnetic_order": "none"}, "notes_on_the_results": {"notes": ["The plasma frequency is 4.38 eV in the ab plane and 1.58 along c, with a root mean square of 3.69. On their own k-mesh, these sums have 0.32 states per eV and atom at the Fermi level.", "The resistivity times λ is 14.1 × 10⁻¹⁶ Ω m² in the ab plane and 116 along c, with a harmonic mean of 19.9."]}, "run_times": {"this_property": ["r²SCAN single point with band energies (10 atoms, 256 k-points, bands at 50 k-points): 25 s on 4 vCPUs (AMD EPYC).", "r²SCAN single point with band energies, 4 runs (10 atoms, 256 k-points): from 12 s (bands at 126 k-points) to 26 s (bands at 320 k-points) on 16 vCPUs (AMD EPYC), summing to 77 s.", "BoltzTraP2, band interpolation and Boltzmann transport, 3 runs (10 atoms, 5 bands): from 3 s (50 irreducible k-points) to 4 s (288 irreducible k-points) on 4 vCPUs (Intel Xeon), summing to 10 s.", "Together these used 23 vCPU-minutes."]}}